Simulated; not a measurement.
{"formula": "Cs2Pt3US6", "space_group": "Fmmm", "property": "Bader charges", "method": {"name": "r²SCAN+rVV10, with Bader's analysis of the density", "program": "our DFT code", "known_error": "In our tests on over 100 crystals, our DFT code's and VASP's mean charges of an element differed by 0.01 e in the median, and by about 0.3 e at most, in perchlorates, where our DFT code's match a calculation with all the electrons."}, "notes": ["A Bader charge is not an oxidation state: in a salt it's usually smaller, and in an alloy it also counts how the atoms share the space.", "Our own script averages the atoms' charges, and gives any maximum of the density on a bond between two like atoms of a non-metal or metalloid to those atoms.", "The values leave out spin–orbit coupling.", "The remaining notes are on the crystal's structure and ground state.", "A partly filled 5f shell has several states in r²SCAN, and a calculation can end in one that is up to 0.1 eV per atom above the lowest, with another gap and another ranking of the magnetic orders.", "The ground state's moments on uranium are the spins alone, without the orbital moments that spin–orbit coupling brings. The real moments on uranium, and their order, may be quite different, or they may vanish.", "r²SCAN puts the filled 5f levels of uranium too high and the empty ones too low, so the real gap may be much wider than r²SCAN's.", "r²SCAN+rVV10 can choose the wrong magnetic order, or give one to a crystal that really has none."], "caution": "The crystal's structure or ground state is in some doubt; see the notes after the results.", "values": {"mean_charges_e": {"Cs": 0.83, "Pt": 0.16, "U": 2.08, "S": -0.7}, "mean_basin_volumes_Å3": {"Cs": 36.3, "Pt": 21.5, "U": 18.7, "S": 25.9}}, "structure": {"cell": {"a": 9.792, "b": 14.949, "c": 17.028}, "sites": [["Cs", "8f", 0.25, 0.25, 0.25], ["Cs", "8h", 0, 0.1965, 0], ["Pt", "8g", 0.3287, 0, 0], ["Pt", "16n", 0.1641, 0, 0.1604], ["U", "8i", 0, 0, 0.3327], ["S", "16m", 0, 0.1058, 0.1996], ["S", "32p", 0.1927, 0.1073, 0.4002]], "relaxed_in": "r²SCAN+rVV10", "starting_structure": "a measured one from the Crystallography Open Database"}, "ground_state": {"method": "r²SCAN+rVV10", "program": "our DFT code", "energy_above_hull_meV_per_atom": 0, "magnetic_order": "ferromagnetic", "kind_of_order_is_decided_in_this_method": false}, "notes_on_the_results": {"notes": ["The remaining notes are on the crystal's structure and ground state.", "The magnetic order is undecided, since the lowest states are too close to rank with confidence.", "The gap depends on the order: in r²SCAN+rVV10 and on the same k-points, another state, with opposed spins and no net moment, has a gap that is 0.18 eV wider."]}, "run_times": {"this_property": ["Our DFT code, r²SCAN+rVV10 single point with Bader charges (24 atoms, 72 k-points, spin-polarised): 1.9 min on 16 vCPUs (AMD EPYC)."]}}